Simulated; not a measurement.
{"formula": "La3MgAlS7", "space_group": "P6_3", "property": "point defect", "of": {"defect": "La vacancy"}, "method": {"name": "r²SCAN supercell at one k-point, searched from several starting structures in PBEsol, corrected for its size, and set against HSE06's band edges", "program": "VASP 6.6.1, with our DFT code for the band edges and the permittivity, and pydefect 0.10.1 for the correction"}, "notes": ["Charges from +3 to −3 were calculated, in a supercell of 48 atoms whose images lie 10.3 Å apart. There, at one mean-value k-point, away from Γ, VASP relaxed 58 defect structures with PBEsol, and then, with r²SCAN, the best at each charge that the defect held. A relaxation stops, often at its first step in the second functional, once it is predicted to gain under 4 meV more in the first or 8 meV in the second, and that gain is counted. One that runs out of steps may have up to 50 meV left. The size correction (after Kumagai and Oba) uses a static permittivity of 15.4 to 20.0 by axis.", "Only the nearest neighbours are listed, so longer bonds may be left out.", "The remaining notes are on the crystal's structure and ground state.", "The gap in r²SCAN is typically 20 to 30% too narrow, by our tests."], "caution": "Some of these results are doubtful; see the notes after them.", "structure": {"cell": {"a": 10.251, "c": 6.116}, "sites": [["La", "6c", 0.1396, 0.376, 0], ["Mg", "2a", 0, 0, 0.2909], ["Al", "2b", "1/3", "2/3", 0.4201], ["S", "2b", "1/3", "2/3", 0.7834], ["S", "6c", 0.0886, 0.234, 0.5473], ["S", "6c", 0.1031, 0.5833, 0.2743]], "relaxed_in": "r²SCAN", "starting_structure": "a calculated one from the Materials Project"}, "values": {"stable_charges": null, "transition_levels": null, "formation_energy_with_fermi_level_at_valence_band_top_eV": null, "formation_energy_with_fermi_level_in_mid_gap_eV": null}, "ground_state": {"method": "r²SCAN", "program": "our DFT code", "energy_above_hull_meV_per_atom": 0, "magnetic_order": "none"}, "notes_on_the_results": {"notes": ["The band edges are HSE06's, by our DFT code, 3.4 eV apart. Aligned by the mean electrostatic potential, HSE06's valence-band top lies 0.37 eV below r²SCAN's, and its conduction-band bottom 0.20 eV above r²SCAN's, whose gap is 2.80 eV with the supercell's settings. Unless it is said below, a deep level stays put while those edges move, so its depth changes by that edge's shift.", "The defect's levels aren't settled, since at a charge of +3 the whole cell rearranged. Started from the same rearrangement, the perfect supercell gains nothing that matters in PBEsol, so the rearrangement is the defect's own, and reaches too far for this cell.", "The study goes on without counting those runs of the defect, so none of the numbers below is settled. As the Fermi level rises through the gap, the defect's charge goes from +3 to +1, then −1, then −3. (+3/+1) isn't settled: at a charge of +2, its electron might trap itself in so polar a crystal, and no distortion that would trap it was calculated. Whatever that state's energy, the charges +3 and +1 cross 0.37 eV above the valence-band top and 3.00 eV below the conduction-band bottom. The charge of +1 may not be stable at all, since the state at a charge of +2 may lie lower. (+1/−1) lies 1.07 eV above the valence-band top and 2.30 eV below the conduction-band bottom. It takes more than one electron at once (negative U), and there the charge 0 lies 0.28 eV higher. (−1/−3) lies 1.28 eV above the valence-band top and 2.09 eV below the conduction-band bottom. It takes more than one electron at once, but there the charge −2 lies 0.02 eV higher with its hole self-trapped (and its self-interaction taken out), so near that a negative U isn't shown.", "At a charge of −3, its 7 nearest S (at first 2.87 to 3.05 Å away) move by up to 0.2 Å outwards. At a charge of −1, one Al atom nearby moves 1.4 Å away from the site, and then has 4 S at 2.20 to 2.37 Å, and two S have formed a bond of 2.09 Å. At a charge of +1, one S atom nearby moves 2.2 Å towards the site, and then has 2 S at 2.10 Å. At a charge of +3, one S atom nearby moves 2.1 Å towards the site, and then has 2 S at 2.09 Å, and 5 atoms have between them formed 3 S–S bonds of 2.08 to 2.10 Å.", "Formation energy, not settled: 1.36 eV with the Fermi level in mid-gap (0.97 eV at the valence-band top and −3.70 eV at the conduction-band bottom), under the conditions of growth that favour the defect most, with a chemical potential, counted from the element at 0 K, of −6.36 eV for La, in equilibrium with solid MgS from the Materials Project, solid LaS₂ from the Materials Project and solid MgAl₂S₄ from the Materials Project. Under the conditions that favour it least, it costs 3.71 eV more. Where the energy is below zero, the defect would form until it had moved the Fermi level.", "At a charge of +1 the defect can capture an electron from the conduction-band bottom, which frees 2.02 eV. Its luminescence isn't settled, since its levels aren't, so these numbers are only for information. The atoms then rearrange, by 18.4 amu^½ Å in mass-weighted distance, and give 1.51 eV to phonons, so the emission peaks at 0.50 eV. Of that relaxation, 0.18 eV is the correction for the cell's size, mostly for the ions' polarisation beyond it. The motion and its forces are only those within the cell. An atom moves by 1.5 Å or more, so that distance is too long if a like site lies nearer. By the forces that set off that motion, the phonons' mean energy is 24 meV, and so the Huang–Rhys factor is 64. That makes the band 0.45 eV wide at half its height in the cold, and 0.68 eV at 300 K. The two states' parabolas cross 0.04 eV up, which is the classical barrier to capture without light. Any error in HSE06's gap passes into these energies. This capture is at the level (+1/0), 1.35 eV above the valence-band top and 2.02 eV below the conduction-band bottom. That isn't among the levels above, since the state at a charge of 0 misses being stable by 0.28 eV where it comes nearest. In that state, with one unpaired electron and 72% of the atoms' spin on two S, one Al atom nearby moves 1.4 Å away from the site, and then has 4 S at 2.20 to 2.37 Å, and two S have formed a bond of 2.02 Å.", "At a charge of +3 at least one starting structure didn't settle, or rearranged the whole cell, and is left out. At a charge of −1 or above, the vacancy's holes can bond the anions around it in many ways. So further starting structures brought those anions together, or moved one towards the empty site. The most promising new structures, if any, were also relaxed in r²SCAN, and count where it finds them clearly lower. A still lower one isn't ruled out. Much of the conduction-band bottom lies on La, whose 4f levels r²SCAN misplaces, so the defect's levels are less sure than usual.", "These further numbers aren't settled. Another state at a charge of +3 isn't counted, since the whole cell rearranged. A state at a charge of +2 isn't counted, since this method can't put a further, loosely held hole on the same footing as the trapped first one. If they are counted, then by r²SCAN's own states, at +3, +2, +1, 0, −1, −2 and −3, without the trapped one, (+3/+1) lies 0.69 eV above the valence-band top, and the metastable (+3/+2) lies 1.59 eV above the valence-band top. A carrier in a wide orbital is counted from its band edge there, and moves with it from r²SCAN to HSE06. The energy of so spread a hole depends on the cell. At its one k-point, the perfect crystal's highest filled level lies 0.15 eV below the valence-band top."], "on_the_method": {"known_error": "This sort of defect wasn't checked systematically, but donors' levels deeper than 0.1 eV were 0.4 eV from measured ones on average, and anion vacancies' 0.6 eV; formation energies were 0.5 eV off for Schottky and Frenkel pairs, nearly all in halides, and a like calculation of neutral oxygen vacancies was 0.8 eV off."}}, "run_times": {"this_property": ["Our DFT code, r²SCAN single point (24 atoms, 36 k-points): 25 s on 4 vCPUs (Intel Xeon).", "Our DFT code, HSE06 single point with band energies (24 atoms, 36 k-points, bands at 1 k-point): 2.5 min on 32 vCPUs (Intel Xeon).", "Our DFT code, r²SCAN single point with band energies (24 atoms, 45 k-points, bands at 4 k-points): 27 s on 4 vCPUs (Intel Xeon).", "Our DFT code, r²SCAN DFPT Γ-point phonons, permittivity and Born charges with their ground state (24 atoms, 36 k-points, further k-points of its own for the field's response): 2.2 min on 16 vCPUs (AMD EPYC).", "pydefect, finite-size charge corrections, 73 runs: 2 to 3 s each on 4 vCPUs, summing to 2.6 min.", "Its runs, timed or not, include those on the perfect crystal, and any on an element, but not those behind its hull of competing phases."]}}